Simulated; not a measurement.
{"formula": "ZrAu3", "space_group": "Pmmn", "property": "phonon spectrum", "method": {"name": "harmonic phonons by finite displacements in r²SCAN", "program": "The DFT code for the forces and phonopy 4.13 for the interpolation, with our own scripts for the force constants and sums", "known_error": "In our tests on crystals that r²SCAN makes metals without moments, the entropy at 298 K was typically 2% from the measured one and at worst 13% too low (13 crystals), the highest optical frequency at Γ, without any longitudinal shift, typically 4% and at worst 14% (14), and the zone's boundary wasn't tested."}, "notes": ["The force constants are from frozen waves at 10 distinct wavevectors, on a superlattice that is at least 12 Å across.", "The electrons are smeared by 0.15 eV, which weakens any anomaly that comes from the Fermi surface.", "The sums over the modes are given whether or not the crystal survives to each temperature, and leave out anharmonicity, thermal expansion and the electrons' part.", "The k-points can move a metal's low modes far: in our tests a denser mesh raised one by half in one metal, and made a large imaginary one real in another.", "An instability that the Fermi surface causes between the calculated wavevectors could be missed, as could a weak one to a uniform strain.", "The Debye temperature is that of a Debye spectrum with the same mean frequency, and can lie far from the usual one, which rests on the sound waves.", "The dispersion's lines are in the reciprocal axes of the conventional cell, and run from Γ up to the wave that doubles the primitive cell. A point with * is interpolated, which is least sure for the lowest branches, and can make a real mode imaginary.", "Wavevectors q are in the reciprocal axes of the conventional cell.", "The values leave out spin–orbit coupling."], "values": {"has_imaginary_modes": false, "highest_frequency_cm-1": 181, "optical_frequencies_at_gamma_cm-1": [57, 66, 68, 75, 83, 88, 88, 93, 97, 102, 105, 107, 113, 120, 128, 141, 143, 160, 170, 176, 177], "frequencies_at_zone_boundary_cm-1": {"q = (0, 0, 1/2)": [29, 47, 53, 56, 60, 62, 72, 72, 75, 81, 81, 99, 104, 107, 111, 116, 121, 127, 143, 149, 160, 171, 172, 176], "q = (0, 1/2, 1/2)": [43, 43, 59, 59, 64, 64, 67, 67, 73, 73, 94, 94, 118, 118, 119, 119, 121, 121, 161, 161, 166, 166, 174, 174], "q = (0, 1/2, 0)": [43, 43, 53, 53, 68, 68, 77, 77, 86, 86, 87, 87, 98, 98, 111, 111, 133, 133, 159, 159, 167, 167, 170, 170], "q = (1/2, 0, 0)": [45, 45, 52, 52, 66, 66, 69, 69, 90, 90, 94, 94, 107, 107, 107, 107, 123, 123, 144, 144, 169, 169, 179, 179], "q = (1/2, 1/2, 0)": [54, 54, 66, 66, 71, 71, 74, 74, 81, 81, 85, 85, 99, 99, 109, 109, 132, 132, 156, 156, 170, 170, 174, 174], "q = (1/2, 0, 1/2)": [56, 56, 57, 57, 66, 66, 77, 77, 78, 78, 83, 83, 92, 92, 105, 105, 121, 121, 152, 152, 170, 170, 178, 178], "q = (1/2, 1/2, 1/2)": [57, 57, 66, 66, 67, 67, 76, 76, 80, 80, 83, 83, 94, 94, 110, 110, 130, 130, 163, 163, 176, 176, 176, 176]}, "dispersion_cm-1": {"(ζ, 0, 0)": {"ζ = 0": [0, 0, 0, 57, 66, 68, 75, 83, 88, 88, 93, 97, 102, 105, 107, 113, 120, 128, 141, 143, 160, 170, 175, 177], "ζ = 1/8*": [15, 15, 34, 56, 66, 67, 72, 83, 88, 89, 91, 97, 97, 108, 109, 112, 119, 130, 141, 144, 163, 170, 175, 178], "ζ = 1/4*": [27, 28, 55, 61, 65, 67, 68, 83, 83, 86, 93, 93, 98, 109, 111, 112, 117, 132, 142, 145, 168, 168, 175, 180], "ζ = 3/8*": [37, 41, 51, 60, 64, 66, 74, 76, 85, 90, 90, 96, 100, 108, 108, 111, 117, 129, 143, 145, 168, 170, 177, 181], "ζ = 1/2": [45, 45, 52, 52, 66, 66, 69, 69, 90, 90, 94, 94, 107, 107, 107, 107, 123, 123, 144, 144, 169, 169, 179, 179]}, "(0, ζ, 0)": {"ζ = 0": [0, 0, 0, 57, 66, 68, 75, 83, 88, 88, 93, 97, 102, 105, 107, 113, 120, 128, 141, 143, 160, 170, 175, 177], "ζ = 1/8*": [12, 14, 23, 59, 65, 67, 77, 83, 84, 89, 93, 96, 103, 104, 105, 113, 122, 129, 144, 145, 160, 170, 175, 177], "ζ = 1/4*": [23, 28, 43, 59, 63, 70, 78, 80, 83, 86, 93, 95, 100, 101, 105, 113, 126, 132, 150, 151, 162, 169, 173, 175], "ζ = 3/8*": [33, 41, 51, 58, 65, 67, 78, 81, 82, 83, 90, 93, 96, 99, 108, 113, 130, 134, 156, 157, 164, 169, 170, 172], "ζ = 1/2": [43, 43, 53, 53, 68, 68, 77, 77, 86, 86, 87, 87, 98, 98, 111, 111, 133, 133, 159, 159, 167, 167, 170, 170]}, "(0, 0, ζ)": {"ζ = 0": [0, 0, 0, 57, 66, 68, 75, 83, 88, 88, 93, 97, 102, 105, 107, 113, 120, 128, 141, 143, 160, 170, 175, 177], "ζ = 1/8*": [14, 17, 33, 59, 69, 70, 75, 78, 83, 87, 89, 90, 97, 108, 109, 113, 126, 129, 140, 144, 160, 170, 175, 177], "ζ = 1/4*": [28, 33, 62, 63, 63, 68, 70, 74, 80, 82, 83, 87, 89, 108, 112, 115, 125, 133, 141, 147, 160, 171, 174, 175], "ζ = 3/8*": [40, 41, 47, 58, 66, 67, 72, 72, 77, 81, 83, 88, 99, 106, 111, 120, 120, 131, 142, 148, 160, 171, 173, 175], "ζ = 1/2": [29, 47, 53, 56, 60, 62, 72, 72, 75, 81, 81, 99, 104, 107, 111, 116, 121, 127, 143, 149, 160, 171, 172, 176]}}, "density_of_states": {"bin_width_cm-1": 10, "percent_of_modes": [0, 0, 1, 2, 4, 6, 12, 10, 10, 9, 7, 5, 6, 2, 3, 5, 6, 11, 0]}, "mean_frequency_cm-1": 104, "mean_frequency_by_element_cm-1": {"Zr": 150, "Au": 89}, "debye_temperature_of_the_mean_frequency_K": 199, "widest_gap_cm-1": 0, "zero_point_energy_meV_per_atom": 19.3, "vibrational_free_energy_meV_per_atom": {"50 K": 18, "100 K": 11, "200 K": -18, "298 K": -59, "600 K": -229, "1000 K": -514}, "vibrational_entropy_J_per_K_mol_atoms": {"50 K": 7.7, "100 K": 19.6, "200 K": 35.1, "298 K": 44.7, "600 K": 61.9, "1000 K": 74.6}, "isochoric_heat_capacity_J_per_K_mol_atoms": {"50 K": 13.1, "100 K": 20.5, "200 K": 23.7, "298 K": 24.3, "600 K": 24.8, "1000 K": 24.9}, "isochoric_specific_heat_at_298_K_J_per_g_K": 0.143, "mean_on_site_force_constant_N_per_m": {"Zr": 127, "Au": 103}, "rms_displacement_along_one_axis_at_298_K_Å": {"Zr": 0.079, "Au": 0.087}, "rms_displacement_along_one_axis_at_0_K_Å": {"Zr": 0.037, "Au": 0.033}, "rms_displacement_by_axis_at_298_K_Å": {"Zr": {"a": 0.075, "b": 0.081, "c": 0.081}, "Au": {"a": 0.082, "b": 0.096, "c": 0.08}}}, "structure": {"origin_choice": 2, "cell": {"a": 4.841, "b": 6.129, "c": 4.923}, "sites": [["Zr", "2a", 0.25, 0.25, 0.1612], ["Au", "2b", 0.25, 0.75, 0.16], ["Au", "4e", 0.25, 0.5032, 0.6646]], "relaxed_in": "r²SCAN", "starting_structure": "a calculated one from the Materials Project"}, "ground_state": {"method": "r²SCAN", "program": "dft", "energy_above_hull_meV_per_atom": 0, "magnetic_order": "none"}, "notes_on_the_results": {"notes": ["The zone's boundary is listed only where a wave doubles the cell. The softest mode there has 86% of its kinetic energy on Au and 14% on Zr.", "The spectrum has no gap wider than 6 cm⁻¹."]}, "run_times": {"this_property": ["r²SCAN single point (8 atoms, 576 k-points): 26 s on 4 vCPUs (AMD EPYC).", "r²SCAN single point, 47 runs: from 25 s (8 atoms, 576 k-points) to 3.7 min (32 atoms, 144 k-points) on 16 vCPUs, summing to 69 min.", "phonopy, phonon spectrum and thermal properties from given force constants (8 atoms): 2 s on 4 vCPUs (AMD EPYC).", "phonopy, phonon density of states from given force constants (8 atoms): 2 s on 4 vCPUs (AMD EPYC).", "phonopy, phonon dispersion from given force constants (8 atoms): 1 s on 4 vCPUs (AMD EPYC).", "Together these used 18 vCPU-hours."]}}